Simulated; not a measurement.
{"formula": "BaNiO3", "space_group": "P6_3/mmc", "property": "orbital make-up of the electronic states", "method": {"name": "r²SCAN+U (U = 2.4 eV on Ni), with Löwdin's projections of the states", "program": "our DFT code", "known_error": "In our tests on eleven compounds of Cr to Ni, VASP's U, which acts on other orbitals than our DFT code's, gave the d states 1 to 9 points more of the valence edge, in one made the lowest empty state another band's, and moved the d states' centre up by up to 0.4 eV and the anion's p down by up to 0.6 in the five where those were compared, while another choice of orbitals often changes a share by 10 to 60% of itself."}, "notes": ["Our DFT code projects the states on free atoms' orbitals, made orthogonal by Löwdin's method, and our own script averages over energy, so counts and shares are approximate.", "A shell's centre is the mean energy of the middle 80% of its filled states, over all its element's atoms, and its marks are the means around their 10% and 90% points. Its count includes its share of the bonds, so a formally empty shell has one too.", "What a shell has below the lowest energy that is counted, as in the 2s bands of N, O and F, is left out, so its count can be short.", "Energies are from the valence-band top, and states are counted down to −12 eV, or −17 for Ba 5p. A shell may have gaps between its marks, so its centre is a mean and needn't be a level. Weight in a distant band can pull a mark far out, and the centre too.", "The U lowers the filled states of the shell that it acts on and raises the empty ones, so these figures depend on its size.", "The shares of the highest filled and the lowest empty state are means over any states that are degenerate with them. Those within 0.3 eV can differ, since a flatter band nearby can outweigh that state.", "The rest of the states lies in shells that aren't named, such as most elements' outer s, or in no orbital, as between the atoms. Most metals' empty p shells aren't projected on, so their neighbours' counts and shares take in part of that weight.", "The empty d shell of Ba is projected on for the shares, and not for the counts.", "The d shell of Ba is wide enough to take in part of the neighbours' states, so its weight in the filled states can be too high.", "These states are calculated without spin–orbit coupling, which would split Ba 5p.", "The remaining notes are on the crystal's structure and ground state.", "In a compound of low-spin Fe, Co or Ni without moments, the gap in r²SCAN+U can be too wide as well as too narrow."], "structure": {"cell": {"a": 5.65, "c": 4.779}, "sites": [["Ba", "2c", "1/3", "2/3", 0.25], ["Ni", "2a", 0, 0, 0], ["O", "6h", 0.8531, 0.7062, 0.25]], "relaxed_in": "r²SCAN+U (U = 2.4 eV on Ni)", "starting_structure": "a measured one from the Crystallography Open Database"}, "values": {"filled_shells": {"Ba 5p": {"electrons_per_atom": 5.9, "centre_eV": -10.51, "lower_mark_eV": -10.8, "upper_mark_eV": -9.5}, "Ni 3d": {"electrons_per_atom": 8.0, "centre_eV": -3.62, "lower_mark_eV": -5.4, "upper_mark_eV": -1.1}, "O 2p": {"electrons_per_atom": 5.0, "centre_eV": -2.2, "lower_mark_eV": -4.9, "upper_mark_eV": -0.4}}, "shares_within_0.3_eV_of_the_valence_band_top_percent": {"O 2p": 82, "Ni 3d": 14, "Ba 5d": 1, "the rest": 3}, "shares_within_0.3_eV_of_the_conduction_band_bottom_percent": {"O 2p": 47, "Ni 3d": 45, "Ba 5d": 4, "the rest": 4}, "shares_of_the_highest_filled_state_percent": {"O 2p": 99, "the rest": 1}, "shares_of_the_lowest_empty_state_percent": {"Ni 3d": 47, "O 2p": 44, "Ba 5d": 4, "the rest": 6}}, "ground_state": {"method": "r²SCAN+U", "program": "our DFT code", "energy_above_hull_meV_per_atom": 0, "magnetic_order": "none"}, "notes_on_the_results": {"notes": ["The highest energy at which Ba 5p holds most of the states is −10.15 eV, and the next band begins 3.55 eV above that."]}, "run_times": {"this_property": ["Our DFT code, r²SCAN+U single point with density of states, 2 runs (10 atoms, 150 k-points, 12×12×12 k-mesh for the density of states): 9 to 11 s each on 16 vCPUs.", "Of these, the runs added for the analysis of the shells used 2.4 vCPU-minutes.", "Of these, the runs added for the analysis of the band edges used 2.9 vCPU-minutes."]}}